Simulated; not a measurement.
{"formula": "CuAl2O4", "space_group": "Fd-3m", "property": "effective masses", "method": {"name": "HSE06 without spin–orbit coupling or phonons, as the bare bands' conductivity masses, averaged over each edge's carriers at 300 K", "program": "dft", "known_error": "We have no test on magnets, and in our tests on 15 crystals without moments and with gaps over 1 eV, HSE06's electron masses were typically 10% from the measured ones, while holes' are less sure."}, "notes": ["The masses are averaged over any magnetic domains, with the moments held in their order, which a real crystal may have lost at 300 K.", "The remaining notes are on the crystal's structure and ground state.", "A real form can lie above another if it is made at high pressure or temperature. DFT can also misrank two forms, as r²SCAN puts rutile above anatase, and hcp Co above bcc.", "Without a U, r²SCAN can turn an insulating oxide or halide with moments into a metal.", "r²SCAN can give a metal moments that are too large, or that the real one lacks, and can choose the wrong order."], "caution": "The crystal's structure or ground state is in some doubt; see the notes after the results.", "structure": {"origin_choice": 2, "cell": {"a": 8.081}, "sites": [["Cu", "8a", 0.125, 0.125, 0.125], ["Al", "16d", 0.5, 0.5, 0.5], ["O", "32e", 0.2643, 0.2643, 0.2643]], "relaxed_in": "r²SCAN", "starting_structure": "a calculated one from the Materials Project"}, "values": {"electron_mass_mₑ": 2.1, "electron_density_of_states_mass_mₑ": 2.1, "effective_density_of_conduction_states_at_300_K_per_cm3": 7.6e+19, "hole_mass_mₑ": 1.5, "hole_density_of_states_mass_mₑ": 4.6, "effective_density_of_valence_states_at_300_K_per_cm3": 2.5e+20}, "ground_state": {"method": "r²SCAN", "program": "dft", "energy_above_hull_meV_per_atom": 74, "magnetic_order": "antiferromagnetic", "kind_of_order_is_decided_in_this_method": false}, "notes_on_the_results": {"notes": ["Electrons at 300 K, from the DFT code's levels in HSE06, without spin–orbit coupling, which isn't set up here for magnets. The sums are on a k-mesh of 2,592 points, which is filled where there are carriers. HSE06's levels were found at 74 distinct points, and give a gap of 2.67 eV. The electrons lie in one valley at L.", "Over all their valleys, the conductivity mass is 2.11 mₑ in all directions. The density-of-states mass is 2.09 mₑ, and so the complexity factor is 1.0, which is that mass over the conductivity mass's harmonic mean in all three directions, both unrounded, to the power 3/2. Among the calculated states within 0.1 eV of the edge, the next band of its spin lies at least 4.44 eV higher at the same wavevector.", "Holes at 300 K, from the DFT code's levels in HSE06, without spin–orbit coupling, which isn't set up here for magnets. The sums are on a k-mesh of 8,712 points, which is filled where there are carriers. HSE06's levels were found at 330 distinct points, and give a gap of 2.67 eV. The holes lie in one valley at Γ.", "Over all their valleys, the conductivity mass is 1.48 mₑ in all directions. The density-of-states mass is 4.57 mₑ, and so the complexity factor is 5.4, which is that mass over the conductivity mass's harmonic mean in all three directions, both unrounded, to the power 3/2. Somewhere among the calculated states within 0.1 eV of the edge, the band meets the next of its spin.", "The remaining notes are on the crystal's structure and ground state.", "Another structure of this formula, one from the Materials Project in space group Cm, lies 8 meV per atom below the crystal.", "The magnetic order is undecided, since the lowest states are too close to rank with confidence.", "A distortion to a lower symmetry strains the crystal by up to 1.9% and shifts atoms by up to 0.05 Å, which is averaged out in the structure that is given."]}, "run_times": {"this_property": ["HSE06 single point with band energies, 34 runs (14 atoms, 5×5×5 k-mesh, spin-polarised): from 62 s (bands at 1 k-point) to 9.5 min (bands at 14 k-points) on 16 vCPUs, summing to 2.4 h."]}}